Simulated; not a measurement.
{"formula": "CdC2O4", "space_group": "P2_1/c", "property": "Seebeck coefficient against doping and temperature", "of": {"carriers": "electrons"}, "method": {"name": "Boltzmann equation at a constant relaxation time, on HSE06's bands with spin–orbit coupling, as our own script fitted them to its levels and r²SCAN's", "program": "The DFT code and BoltzTraP2 26.3.1", "known_error": "In our only tests with gaps over 1 eV in r²SCAN, on three oxides and TiCoSb, whose gaps reach 2.2 eV, it fell short of all 14 measured coefficients, typically by a third."}, "notes": ["BoltzTraP2 interpolated the bands from 308 k-points that symmetry leaves distinct, and misses further points near the edges by about 1 meV.", "Each mass is that of one parabolic band with as many electrons and the same conductivity or Seebeck coefficient.", "The values without an axis are for grains of all orientations side by side. In so low a symmetry the axes are the conductivity's principal ones, which are found anew at each doping and temperature.", "While one sign of carrier conducts, the coefficient depends on how the relaxation time changes with energy, and not on its length. The second set of values has scattering in proportion to the density of states, which in doped crystals missed measurements by more, nearly always falling short, and sometimes had the wrong sign.", "Doping only moves the Fermi level in the static crystal's bands, which is crude at 10²¹ per cm³. Phonon drag and polarons are left out, and whether the crystal can be so doped or so heated isn't calculated.", "The remaining notes are on the crystal's structure and ground state.", "The gap in r²SCAN is typically 20 to 30% too narrow, by our tests."], "caution": "Some of these results are doubtful; see the notes after them.", "structure": {"cell": {"a": 5.829, "b": 5.295, "c": 6.356, "beta": 122.77}, "sites": [["Cd", "2a", 0, 0, 0], ["C", "4e", 0.4552, 0.1209, 0.5382], ["O", "4e", 0.2121, 0.1941, 0.3909], ["O", "4e", 0.3741, 0.7284, 0.7625]], "relaxed_in": "r²SCAN", "starting_structure": "a measured one from the Crystallography Open Database"}, "values": {"net_doping_per_cm3": [1e+18, 1e+19, 1e+20, 1e+21], "seebeck_coefficient_microvolt_per_K": {"300 K": [-740, -541, -344, -158], "600 K": [-816, -617, -419, -224], "900 K": [-846, -647, -449, -250]}, "seebeck_coefficient_with_scattering_by_density_of_states_microvolt_per_K": {"300 K": [-692, -494, -300, -127], "600 K": [-789, -591, -394, -205], "900 K": [-838, -639, -442, -247]}, "seebeck_coefficient_by_axis_microvolt_per_K": {"best conducting": {"300 K": [-733, -535, -338, -152], "600 K": [-806, -608, -410, -214], "900 K": [-835, -637, -438, -240]}, "second": {"300 K": [-751, -553, -355, -165], "600 K": [-826, -628, -430, -234], "900 K": [-860, -661, -463, -265]}, "third": {"300 K": [-761, -563, -367, -193], "600 K": [-852, -654, -455, -258], "900 K": [-867, -669, -470, -269]}}, "conductivity_over_relaxation_time_1e18_per_ohm_m_s": {"300 K": [0.0066, 0.066, 0.66, 6.2], "600 K": [0.0059, 0.059, 0.59, 5.7], "900 K": [0.0053, 0.053, 0.53, 5.2]}, "conductivity_over_relaxation_time_by_axis_1e18_per_ohm_m_s": {"best conducting": {"300 K": [0.013, 0.13, 1.3, 12], "600 K": [0.011, 0.11, 1.1, 11], "900 K": [0.0096, 0.096, 0.96, 9.3]}, "second": {"300 K": [0.0055, 0.055, 0.55, 5.5], "600 K": [0.0053, 0.053, 0.53, 5.3], "900 K": [0.0051, 0.051, 0.51, 5.1]}, "third": {"300 K": [0.001, 0.01, 0.1, 1.0], "600 K": [0.0012, 0.012, 0.12, 1.3], "900 K": [0.0013, 0.013, 0.13, 1.3]}}, "fermi_level_above_the_conduction_band_bottom_eV": {"300 K": [-0.16, -0.1, -0.04, 0.04], "600 K": [-0.37, -0.25, -0.13, 0.0], "900 K": [-0.6, -0.42, -0.25, -0.06]}, "conductivity_mass_in_electron_masses": {"300 K": [4.2, 4.2, 4.3, 4.5], "600 K": [4.8, 4.8, 4.8, 4.9], "900 K": [5.3, 5.3, 5.3, 5.4]}, "seebeck_mass_in_electron_masses": {"300 K": [6.7, 6.7, 6.7, 6.6], "600 K": [6.1, 6.1, 6.0, 5.9], "900 K": [5.1, 5.1, 5.1, 4.9]}, "highest_power_factor_over_relaxation_time_1e10_W_per_m_K2_s": {"300 K": 15, "600 K": 29, "900 K": 33}, "doping_at_that_power_factor_per_cm3": {"300 K": 1e+21, "600 K": 1e+21, "900 K": 1e+21}, "seebeck_coefficient_at_that_power_factor_microvolt_per_K": {"300 K": -158, "600 K": -224, "900 K": -250}, "gap_of_these_bands_eV": 5.13}, "ground_state": {"method": "r²SCAN", "program": "dft", "energy_above_hull_meV_per_atom": 86, "magnetic_order": "none"}, "notes_on_the_results": {"notes": ["The bands are r²SCAN's, corrected by a fit to HSE06's own levels at 45 k-points. Near the edges the fit misses a point that is left out of it by about 3 meV, on average.", "The bands have a gap of 5.13 eV, against a gap of 3.83 eV in r²SCAN with spin–orbit coupling.", "Within 0.3 eV of their bottom, the conduction bands have minima at the zone-boundary point k = (0.5, 0, 0) (one valley) and at the zone-boundary point k = (0.5, 0.5, −0.5) (one valley, shared by 2 bands, 0.10 eV higher). Here k is in the reciprocal axes of the conventional cell. Valleys with a barrier of under 15 meV between them count as one.", "The highest power factor is sought among the dopings of 10¹⁷ to 10²¹ per cm³ that give the coefficient the carriers' own sign, and leave the Fermi level within 0.5 eV of the gap. At 300, 600 and 900 K it is still rising at one of those limits."]}, "run_times": {"this_property": ["r²SCAN+SOC single point with band energies, 5 runs (14 atoms, 64 k-points): from 9 s (bands at 11 k-points) to 29 s (bands at 125 k-points) on 16 vCPUs, summing to 81 s.", "Gaussian-process model of a hybrid's correction to the bands, 3 runs: 1 to 2 s each on 4 vCPUs (Intel Xeon), summing to 5 s.", "HSE06+SOC single point with band energies, 2 runs (14 atoms, 24 k-points, light settings): 51 s (bands at 15 k-points) and 62 s (bands at 19 k-points) on 16 vCPUs (AMD EPYC).", "BoltzTraP2, band interpolation and Boltzmann transport (14 atoms, 7 bands, 308 irreducible k-points): 5 s on 4 vCPUs (Intel Xeon).", "BoltzTraP2, band interpolation and search for valleys (14 atoms, 7 bands, 308 irreducible k-points): 2 s on 4 vCPUs (Intel Xeon).", "Together these used 53 vCPU-minutes."]}}